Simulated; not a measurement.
{"formula": "Na2BeF4", "space_group": "Pnma", "property": "Bader charges", "method": {"name": "r²SCAN, with Bader's analysis of the density", "program": "our DFT code", "known_error": "In our tests on over 100 crystals, our DFT code's and VASP's mean charges of an element differed by 0.01 e in the median, and by about 0.3 e at most, in perchlorates, where our DFT code's match a calculation with all the electrons."}, "notes": ["A Bader charge is not an oxidation state: in a salt it's usually smaller, and in an alloy it also counts how the atoms share the space.", "Our own script averages the atoms' charges, and gives any maximum of the density on a bond between two like atoms of a non-metal or metalloid to those atoms.", "The remaining notes are on the crystal's structure and ground state.", "The gap of a halide in r²SCAN is typically 25 to 35% too narrow, by our tests."], "structure": {"cell": {"a": 10.848, "b": 6.509, "c": 4.863}, "sites": [["Na", "4a", 0, 0, 0], ["Na", "4c", 0.2213, 0.25, 0.4874], ["Be", "4c", 0.4041, 0.25, 0.9258], ["F", "4c", 0.038, 0.25, 0.696], ["F", "4c", 0.4063, 0.25, 0.2426], ["F", "8d", 0.1611, 0.5576, 0.3024]], "relaxed_in": "r²SCAN", "starting_structure": "a calculated one from the Materials Project"}, "values": {"mean_charges_e": {"Na": 0.91, "Be": 1.78, "F": -0.9}, "mean_basin_volumes_Å3": {"Na": 8.3, "Be": 1.3, "F": 16.7}}, "ground_state": {"method": "r²SCAN", "program": "our DFT code", "energy_above_hull_meV_per_atom": 0, "magnetic_order": "none"}, "run_times": {"this_property": ["Our DFT code, r²SCAN single point with Bader charges (28 atoms, 120 k-points): 9 s on 16 vCPUs (AMD EPYC)."]}}